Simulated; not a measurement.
{"formula": "Rb2K2HgP2", "space_group": "R-3m", "property": "orbital make-up of the electronic states", "method": {"name": "r²SCAN+rVV10, with Löwdin's projections of the states", "program": "our DFT code", "known_error": "In our tests on 61 crystals, our DFT code and VASP agreed within 0.05 eV on a centre and 1 point on a share nine times in ten, but another choice of orbitals often changes a share by 10 to 60% of itself, and typically moves a centre by 0.1 eV, or by 0.3 for an early metal's d and 0.7 for a metal's p."}, "notes": ["Our DFT code projects the states on free atoms' orbitals, made orthogonal by Löwdin's method, and our own script averages over energy, so counts and shares are approximate.", "A shell's centre is the mean energy of the middle 80% of its filled states, over all its element's atoms, and its marks are the means around their 10% and 90% points. Its count includes its share of the bonds, so a formally empty shell has one too.", "Energies are from the valence-band top, and states are counted down to −17 eV. A shell may have gaps between its marks, so its centre is a mean and needn't be a level. Weight in a distant band can pull a mark far out, and the centre too.", "The shares of the highest filled and the lowest empty state are means over any states that are degenerate with them. Those within 0.3 eV can differ, since a flatter band nearby can outweigh that state.", "These states are calculated without spin–orbit coupling, which would split Hg 5d and Rb 4p.", "The remaining notes are on the crystal's structure and ground state.", "Without spin–orbit coupling, a narrow gap in r²SCAN+rVV10 of a compound of Sb, Te, Hg or Tl can be too wide as well as too narrow."], "caution": "Some of these results are doubtful; see the notes after them.", "structure": {"cell": {"a": 5.681, "c": 27.917}, "sites": [["Rb", "6c", 0, 0, 0.2065], ["K", "6c", 0, 0, 0.3862], ["Hg", "3a", 0, 0, 0], ["P", "6c", 0, 0, 0.0854]], "relaxed_in": "r²SCAN+rVV10", "starting_structure": "a calculated one, made by putting other elements into a structure from the Materials Project or the Crystallography Open Database and relaxing it with the learned potential PET-OMat"}, "values": {"filled_shells": {"Rb 4p": {"electrons_per_atom": 6.0, "centre_eV": -11.78, "lower_mark_eV": -12.0, "upper_mark_eV": -11.6}, "K 3p": {"electrons_per_atom": 6.0, "centre_eV": -14.69, "lower_mark_eV": -14.8, "upper_mark_eV": -14.6}, "Hg 5d": {"electrons_per_atom": 9.9, "centre_eV": -7.13, "lower_mark_eV": -8.0, "upper_mark_eV": -6.8}, "P 3p": {"electrons_per_atom": 4.6, "centre_eV": -0.93, "lower_mark_eV": -3.2, "upper_mark_eV": -0.1}}, "shares_within_0.3_eV_of_the_valence_band_top_percent": {"P 3p": 90, "Hg 5d": 3, "the rest": 7}, "shares_within_0.3_eV_of_the_conduction_band_bottom_percent": {"P 3p": 10, "Hg 5d": 2, "the rest": 88}, "shares_of_the_highest_filled_state_percent": {"P 3p": 93, "Hg 5d": 3, "the rest": 4}, "shares_of_the_lowest_empty_state_percent": {"P 3p": 5, "Hg 5d": 3, "the rest": 93}}, "ground_state": {"method": "r²SCAN+rVV10", "program": "our DFT code", "energy_above_hull_meV_per_atom": 2, "magnetic_order": "none"}, "notes_on_the_results": {"notes": ["The highest energy at which Rb 4p holds most of the states is −11.63 eV, and the next band begins 1.35 eV above that. The highest energy at which K 3p holds most of the states is −14.63 eV, and the next band begins 2.60 eV above that.", "The rest of the states lies in shells that aren't named, such as most elements' outer s, or in no orbital, as between the atoms. At the conduction-band bottom it is so large that the named shells are a poor description. Most metals' empty p shells aren't projected on, so their neighbours' counts and shares take in part of that weight."]}, "run_times": {"this_property": ["Our DFT code, r²SCAN+rVV10 single point with density of states (7 atoms, 5×5×5 k-mesh, 12×12×12 k-mesh for the density of states): 10 s on 16 vCPUs (AMD EPYC)."]}}